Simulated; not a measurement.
{"formula": "MgFeRh14", "space_group": "P4/mmm", "property": "Bader charges", "method": {"name": "r²SCAN, with Bader's analysis of the density", "program": "our DFT code", "known_error": "In our tests on over 100 crystals, our DFT code's and VASP's mean charges of an element differed by 0.01 e in the median, and by about 0.3 e at most, in perchlorates, where our DFT code's match a calculation with all the electrons."}, "notes": ["Sites are numbered by element in the order of the structure's list, and are given only where an element's atoms differ by 0.05 e or more.", "A Bader charge is not an oxidation state: in a salt it's usually smaller, and in an alloy it also counts how the atoms share the space.", "Our own script averages the atoms' charges, and gives any maximum of the density on a bond between two like atoms of a non-metal or metalloid to those atoms.", "Electrons between the atoms, as in an electride, count as an atom's unless the density has a maximum there.", "The remaining notes are on the crystal's structure and ground state.", "r²SCAN puts the magnetic metals Cr, Fe and Co too low in energy beside many of their compounds, so one that has been made can seem unstable, most of all where that element is among its competing phases.", "r²SCAN can give a metal moments that are too large, or that the real one lacks, and can choose the wrong order."], "values": {"mean_charges_e": {"Mg": 1.61, "Fe": 0.77, "Rh": -0.17}, "charges_of_unlike_sites_e": {"Rh1": 0.02, "Rh2": 0.06, "Rh3": -0.03, "Rh4": -0.4, "Rh5": -0.2}, "mean_basin_volumes_Å3": {"Mg": 4.8, "Fe": 10.2, "Rh": 14.7}}, "structure": {"cell": {"a": 5.37, "c": 7.642}, "sites": [["Mg", "1a", 0, 0, 0], ["Fe", "1c", 0.5, 0.5, 0], ["Rh", "1b", 0, 0, 0.5], ["Rh", "1d", 0.5, 0.5, 0.5], ["Rh", "2e", 0, 0.5, 0.5], ["Rh", "2f", 0, 0.5, 0], ["Rh", "8r", 0.2524, 0.2524, 0.2529]], "relaxed_in": "r²SCAN", "starting_structure": "a calculated one from the Alexandria database"}, "ground_state": {"method": "r²SCAN", "program": "our DFT code", "energy_above_hull_meV_per_atom": 30, "magnetic_order": "antiferromagnetic"}, "run_times": {"this_property": ["Our DFT code, r²SCAN single point with Bader charges (32 atoms, 360 k-points, spin-polarised): 2.4 min on 16 vCPUs (Intel Xeon)."]}}